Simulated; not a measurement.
{"formula": "Hf3CrAl3Ge2", "space_group": "P-62m", "property": "plasma frequency and Fermi velocity", "method": {"name": "r²SCAN", "program": "The DFT code and BoltzTraP2 26.3.1", "known_error": "In our tests on 28 metals, its plasma frequencies missed the measured ones by 13% in the median and were mostly too high, most of all in the magnets Fe and FeSn, at 1.7 and 2.6 times the measured."}, "notes": ["BoltzTraP2 interpolated the bands from 70 irreducible k-points. The sums over the Fermi surface are at 300 K, without spin–orbit coupling. The plasma frequency is Drude's, unscreened. All electrons are taken to have one mean free path λ, which isn't calculated. Correlations that make electrons heavier are left out.", "These are the figures of the magnetic order that is given, and can change much with that order.", "The remaining notes are on the crystal's structure and ground state.", "r²SCAN puts the magnetic metals Cr, Fe and Co too low in energy beside many of their compounds, so one that has been made can seem unstable, most of all where that element is among its competing phases.", "r²SCAN can give a metal moments that are too large, or that the real one lacks, and can choose the wrong order."], "values": {"plasma_frequency_eV": 2.28, "rms_fermi_velocity_1e5_m_per_s": 2.11, "resistivity_times_mean_free_path_1e-16_ohm_m2": 23.6, "lowest_plasma_frequency_eV": 2.23, "highest_plasma_frequency_eV": 2.38, "resistivity_times_mean_free_path_along_best_axis_1e-16_ohm_m2": 19.7, "resistivity_times_mean_free_path_along_worst_axis_1e-16_ohm_m2": 26.2}, "structure": {"cell": {"a": 6.605, "c": 4.033}, "sites": [["Hf", "3f", 0.42, 0, 0], ["Cr", "1a", 0, 0, 0], ["Al", "3g", 0.7648, 0, 0.5], ["Ge", "2d", "1/3", "2/3", 0.5]], "relaxed_in": "r²SCAN", "starting_structure": "a calculated one from the Alexandria database"}, "ground_state": {"method": "r²SCAN", "program": "dft", "energy_above_hull_meV_per_atom": 103, "magnetic_order": "antiferromagnetic"}, "notes_on_the_results": {"notes": ["The plasma frequency is 2.23 eV in the ab plane and 2.38 along c, with a root mean square of 2.28. On their own k-mesh, these sums have 0.76 states per eV and atom at the Fermi level.", "The resistivity times λ is 26.2 × 10⁻¹⁶ Ω m² in the ab plane and 19.7 along c, with a harmonic mean of 23.6."]}, "run_times": {"this_property": ["r²SCAN single point with band energies, 3 runs (18 atoms, 384 k-points, spin-polarised): from 34 s (bands at 32 k-points) to 2.5 min (bands at 320 k-points) on 16 vCPUs (AMD EPYC), summing to 3.8 min.", "BoltzTraP2, band interpolation and Boltzmann transport, 2 runs (18 atoms, 18 bands): 3 s (32 irreducible k-points) and 3 s (70 irreducible k-points) on 4 vCPUs (AMD EPYC).", "Together these used 61 vCPU-minutes."]}}